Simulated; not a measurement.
{"formula": "Ca3CoAl4O10", "space_group": "Pca2_1", "property": "orbital make-up of the electronic states", "method": {"name": "r²SCAN+U (U = 2.3 eV on Co), with Löwdin's projections of the states", "program": "our DFT code", "known_error": "In our tests on eleven compounds of Cr to Ni, VASP's U, which acts on other orbitals than our DFT code's, gave the d states 1 to 9 points more of the valence edge, in one made the lowest empty state another band's, and moved the d states' centre up by up to 0.4 eV and the anion's p down by up to 0.6 in the five where those were compared, while another choice of orbitals often changes a share by 10 to 60% of itself."}, "notes": ["Our DFT code projects the states on free atoms' orbitals, made orthogonal by Löwdin's method, and our own script averages over energy, so counts and shares are approximate.", "A shell's centre is the mean energy of the middle 80% of its filled states, over all its element's atoms, and its marks are the means around their 10% and 90% points. Its count includes its share of the bonds, so a formally empty shell has one too.", "What a shell has below the lowest energy that is counted, as in the 2s bands of N, O and F, is left out, so its count can be short.", "Energies are from the valence-band top, and states are counted down to −12 eV. A shell may have gaps between its marks, so its centre is a mean and needn't be a level. Weight in a distant band can pull a mark far out, and the centre too.", "The U lowers the filled states of the shell that it acts on and raises the empty ones, so these figures depend on its size.", "The shares of the highest filled and the lowest empty state are means over any states that are degenerate with them. Those within 0.3 eV can differ, since a flatter band nearby can outweigh that state.", "The empty d shell of Ca is projected on for the shares, and not for the counts.", "The d shell of Ca is wide enough to take in part of the neighbours' states, so its weight in the filled states can be too high.", "The remaining notes are on the crystal's structure and ground state.", "In our tests on oxides, the gap in r²SCAN with a U missed measured ones by 0.5 eV on average, and was about as often too wide as too narrow.", "r²SCAN+U can choose the wrong magnetic order, or give one to a crystal that really has none."], "caution": "Some of these results are doubtful; see the notes after them.", "values": {"filled_shells": {"Co 3d": {"electrons_per_atom": 7.2, "centre_eV": -2.53, "lower_mark_eV": -5.2, "upper_mark_eV": -0.2}, "Al 3p": {"electrons_per_atom": 0.7, "centre_eV": -4.27, "lower_mark_eV": -5.7, "upper_mark_eV": -2.6}, "O 2p": {"electrons_per_atom": 5.3, "centre_eV": -3.2, "lower_mark_eV": -5.4, "upper_mark_eV": -1.6}}, "shares_within_0.3_eV_of_the_valence_band_top_percent": {"Co 3d": 69, "O 2p": 28, "Ca 3d": 1, "Al 3p": 1, "the rest": 1}, "shares_within_0.3_eV_of_the_conduction_band_bottom_percent": {"Co 3d": 38, "Ca 3d": 9, "O 2p": 7, "Al 3p": 3, "the rest": 43}, "shares_of_the_highest_filled_state_percent": {"Co 3d": 65, "O 2p": 33, "Ca 3d": 1, "Al 3p": 1, "the rest": 1}, "shares_of_the_lowest_empty_state_percent": {"Co 3d": 24, "Ca 3d": 9, "O 2p": 4, "Al 3p": 2, "the rest": 62}, "other_spins_edge_below_the_valence_band_top_eV": 0.51, "other_spins_edge_above_the_conduction_band_bottom_eV": 0.18, "top_and_bottom_have_opposite_spins": false}, "structure": {"cell": {"a": 16.785, "b": 5.123, "c": 10.681}, "sites": [["Ca", "4a", 0.1066, 0.213, 0], ["Ca", "4a", 0.1099, 0.2125, 0.3515], ["Ca", "4a", 0.2087, 0.2312, 0.6609], ["Co", "4a", 0.0794, 0.6486, 0.523], ["Al", "4a", 0.0302, 0.1384, 0.6752], ["Al", "4a", 0.0754, 0.638, 0.8215], ["Al", "4a", 0.1642, 0.7668, 0.1716], ["Al", "4a", 0.2479, 0.707, 0.9205], ["O", "4a", 0.0055, 0.5138, 0.9257], ["O", "4a", 0.0555, 0.4711, 0.682], ["O", "4a", 0.0713, 0.9319, 0.172], ["O", "4a", 0.0718, 0.979, 0.8087], ["O", "4a", 0.0869, 0.0204, 0.5486], ["O", "4a", 0.1656, 0.43, 0.1716], ["O", "4a", 0.1698, 0.5123, 0.8608], ["O", "4a", 0.1818, 0.4885, 0.4805], ["O", "4a", 0.2115, 0.9142, 0.0404], ["O", "4a", 0.2139, 0.9106, 0.3009]], "relaxed_in": "r²SCAN+U (U = 2.3 eV on Co)", "starting_structure": "a calculated one from the Materials Project"}, "ground_state": {"method": "r²SCAN+U", "program": "our DFT code", "energy_above_hull_meV_per_atom": 10, "magnetic_order": "ferromagnetic", "kind_of_order_is_decided_in_this_method": false}, "notes_on_the_results": {"notes": ["The rest of the states lies in shells that aren't named, such as most elements' outer s, or in no orbital, as between the atoms. At the conduction-band bottom it is so large that the named shells are a poor description. Most metals' empty p shells aren't projected on, so their neighbours' counts and shares take in part of that weight.", "The remaining notes are on the crystal's structure and ground state.", "The magnetic order is undecided, since the lowest states are too close to rank with confidence.", "The gap depends on the order: in r²SCAN+U and on the same k-points, another state, with opposed spins and no net moment, has a gap that is 0.17 eV wider.", "The electrons with a U may settle in several states, and this is the lowest that a search found in this cell."]}, "run_times": {"this_property": ["Our DFT code, r²SCAN+U single point with density of states, 2 runs (72 atoms, 45 k-points, 264-point k-mesh for the density of states, spin-polarised): 21 to 32 min each on 16 vCPUs (AMD EPYC).", "Of these, the runs added for the analysis of the shells (methods run: r²SCAN+U) used 8.7 vCPU-hours.", "Of these, the runs added for the analysis of the band edges (methods run: r²SCAN+U) used 5.5 vCPU-hours.", "A calculation may also rest on runs that weren't added for it."]}}